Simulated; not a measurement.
{"formula": "TiO", "space_group": "C2/m", "property": "surface energy and work function", "of": {"face": "(0 0 1)", "terminations": ["TiO, with Ti at 0.86 Å beneath it as cut", "O, with TiO at 0.97 Å beneath it as cut"]}, "method": {"name": "r²SCAN on a slab", "program": "dft", "known_error": "In our r²SCAN tests on four faces of Fe and Ni, work functions were 0.25 to 1.0 eV too low, and Fe's mean surface energy matched measurement; other magnets' are untested."}, "notes": ["The slab was started in the crystal's magnetic order, and no other was tried at the face.", "The surface stress is rough: in our test on one face of a metal, it went from 0.8 to 1.9 N/m with the mesh and the thickness.", "The cut breaks 20.8 Ti–O (1.98 to 2.15 Å) bonds per nm², for the two new faces together.", "The slab's two sides differ, so its energy and stress are their means, and any pair of numbers is in the order of the terminations.", "The slab's atoms weren't shaken in DFT, so any distortion that orders the orbitals at the face may have been missed. In our tests with a U on six faces whose ions have a choice of orbitals, shaking lowered two surface energies, by 12 and 23%.", "The slab is bare and stoichiometric. A learned potential (PET-OMat) chose its cut and starting positions, from which r²SCAN relaxed it, with its middle held. A reconstruction may have been missed, and no other thickness was tried.", "The remaining notes are on the crystal's structure and ground state.", "A real form can lie above another if it is made at high pressure or temperature. DFT can also misrank two forms, as r²SCAN puts rutile above anatase, and hcp Co above bcc.", "Without a U, r²SCAN can turn an insulating oxide or halide with moments into a metal.", "r²SCAN can give a metal moments that are too large, or that the real one lacks, and can choose the wrong order."], "caution": "Some of these results are doubtful; see the notes after them.", "structure": {"cell": {"a": 9.301, "b": 4.128, "c": 5.849, "beta": 107.59}, "sites": [["Ti", "2a", 0, 0, 0], ["Ti", "4i", 0.3416, 0, 0.6789], ["Ti", "4i", 0.3557, 0, 0.1718], ["O", "2d", 0, 0.5, 0.5], ["O", "4i", 0.1772, 0, 0.3304], ["O", "4i", 0.1742, 0, 0.8476]], "relaxed_in": "r²SCAN", "starting_structure": "a measured one from the Crystallography Open Database", "slab": {"atoms": 40, "thickness_A": 11.2, "surface_cell": {"a": 5.09, "b": 7.74, "gamma": 103.0}}}, "values": {"mean_surface_energy_J_per_m2": 1.69, "work_function_eV": [3.11, 3.97], "mean_tensile_surface_stress_averaged_over_directions_N_per_m": 0.5, "outer_atoms_move_out_from_slab_middle_A": [{"Ti": -0.11, "O": 0.0}, {"O": -0.25}]}, "measured": ["Measured on TiO (phase not stated): work function 4.7 eV (photoemission spectroscopy)."], "ground_state": {"method": "r²SCAN", "program": "dft", "energy_above_hull_meV_per_atom": 55, "magnetic_order": "antiferromagnetic", "kind_of_order_is_decided_in_this_method": false}, "notes_on_the_results": {"notes": ["In r²SCAN+U (U = 1.4 eV on Ti) the crystal is a metal. Here it's relaxed and cut without the U, which our slabs keep only for closed shells, or for magnets with a clear gap. The slab's d or f electrons may still have settled in other orbitals than the crystal's, which isn't checked directly.", "Another cut of this face gives 1.68 J/m².", "The remaining notes are on the crystal's structure and ground state.", "The crystal lies 55 meV per atom above another structure of this formula, one from the Materials Project in space group P-62m.", "The magnetic order is undecided, since the lowest states are too close to rank with confidence."]}, "run_times": {"this_property": ["The learned potential PET-OMat, first guess at the structure, which DFT may not use (20 atoms): 8 s on 4 vCPUs (AMD EPYC).", "The learned potential PET-OMat, screening and relaxations of candidate slabs, 5 runs: from 10 s (at most 96 atoms) to 3.6 min (at most 96 atoms, 10 faces) on 16 vCPUs, summing to 8.5 min.", "r²SCAN relaxation in a fixed cell, 4 runs (spin-polarised, cell with vacuum): from 58 min (80 atoms, 20 k-points, 8 steps) to 1.9 h (100 atoms, 15 k-points, 8 steps) on 16 vCPUs (AMD EPYC), summing to 5.7 h.", "r²SCAN relaxation in a fixed cell (40 atoms, 40 k-points, spin-polarised, cell with vacuum, 6 steps): 53 min on 32 vCPUs (AMD EPYC).", "r²SCAN single point, 5 runs (spin-polarised): from 5.3 min (40 atoms, 504 k-points) to 39 min (100 atoms, 35 k-points, cell with vacuum) on 32 vCPUs (AMD EPYC), summing to 2.3 h.", "r²SCAN single point, 5 runs (spin-polarised): from 2.9 min (20 atoms, 924 k-points) to 34 min (40 atoms, 77 k-points, cell with vacuum) on 16 vCPUs (AMD EPYC), summing to 58 min.", "r²SCAN relaxation in a fixed cell, with its SCF unconverged (40 atoms, 40 k-points, spin-polarised, cell with vacuum): 15 min on 16 vCPUs (AMD EPYC).", "Together these used 214 vCPU-hours.", "These runs were for 4 cuts of its faces together."]}}